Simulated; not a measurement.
{"formula": "Zn3In2Se6", "space_group": "R3", "property": "point defect", "of": {"defect": "F on Se's site", "site": ["Se", "9b", 0.0363, 0.3699, 0.456]}, "method": {"name": "HSE06 supercell at one k-point, with the atoms held where r²SCAN+rVV10 left them after a search in PBEsol, and corrected for its size", "program": "VASP 6.6.1, with our DFT code for the band gap and the permittivities, and pydefect 0.10.1 for the correction"}, "notes": ["Charges from +1 to −1 were calculated, in a supercell of 55 atoms whose images lie 10.4 Å apart. There, at one mean-value k-point, away from Γ, VASP relaxed 13 defect structures with PBEsol, and then, with r²SCAN+rVV10, the best at each charge that the defect held. A relaxation stops, often at its first step in the second functional, once it is predicted to gain under 4 meV more in the first or 8 meV in the second, and that gain is counted. One that runs out of steps may have up to 50 meV left. The size correction (after Kumagai and Oba) uses a static permittivity of 9.7 to 11.1 by axis. Of three sites it is on the one that is lowest at a charge of +1, by 0.36 and 0.42 eV in PBEsol. Its other charges were started only there, and on another site its levels may differ. Of the four sites that Se has, only three were calculated.", "Only the nearest neighbours are listed, so longer bonds may be left out.", "The remaining notes are on the crystal's structure and ground state.", "The gap in r²SCAN+rVV10 is typically 20 to 30% too narrow, by our tests."], "values": {"host_band_gap_eV": 1.88, "stable_charges": [1, -1], "transition_levels": [{"charges": "+1/-1", "above_valence_band_eV": 1.32, "below_conduction_band_eV": 0.56}]}, "structure": {"cell": {"a": 6.956, "c": 19.848}, "sites": [["Zn", "9b", 0.0016, 0.3139, 0], ["In", "3a", 0, 0, 0.1632], ["In", "3a", 0, 0, 0.4964], ["Se", "3a", 0, 0, 0.2957], ["Se", "3a", 0, 0, 0.6279], ["Se", "3a", 0, 0, 0.9503], ["Se", "9b", 0.0363, 0.3699, 0.456]], "relaxed_in": "r²SCAN+rVV10", "starting_structure": "a calculated one, made by putting other elements into a structure from the Materials Project or the Crystallography Open Database and relaxing it with the learned potential PET-OMat"}, "ground_state": {"method": "r²SCAN+rVV10", "program": "our DFT code", "energy_above_hull_meV_per_atom": 19, "magnetic_order": "none"}, "notes_on_the_results": {"notes": ["VASP then ran HSE06 on four of the defect's structures and on the perfect cell, with the atoms held. Those are the states that were stable in r²SCAN or might become so, and the hybrid hasn't tested any other charge. The valence-band top is the perfect cell's highest level, moved by r²SCAN's step from its k-point to the true top, and the gap of 1.9 eV is HSE06's by our DFT code.", "As the Fermi level rises through the gap, the defect's charge goes from +1 to −1. (+1/−1) lies 1.32 eV above the valence-band top and 0.56 eV below the conduction-band bottom. It takes more than one electron at once (negative U), and there the charge 0 lies 0.41 eV higher.", "Counting from the valence-band top, the study from r²SCAN+rVV10's energies, in the same gap, has (+1/−1) at 1.17 eV.", "At a charge of +1, it has 2 In at 2.17 Å, where Se had 1 Zn at 2.46 Å and 2 In at 2.58 Å (of which 1 Zn is now 3.36 Å away), and lies 0.9 Å off the site. At a charge of −1, it has 1 Zn at 1.96 Å and 1 In at 2.21 Å, where Se had 1 Zn at 2.46 Å and 2 In at 2.58 Å (of which 1 In is now 3.15 Å away), and lies 1.1 Å off the site."], "on_the_method": {"known_error": "Twenty donors' levels were 0.13 eV from measured ones on average, but the eight deeper than 0.1 eV were 0.3 off and the worst 1.2."}}, "run_times": {"this_property": ["Our DFT code, r²SCAN single point, 2 runs (11 atoms): 11 s (50 k-points) and 24 s (162 k-points) on 4 vCPUs (AMD EPYC).", "Our DFT code, r²SCAN single point with band energies, 4 runs (11 atoms): from 11 s (50 k-points, bands at 3 k-points) to 28 s (81 k-points, bands at 4 k-points) on 4 vCPUs, summing to 77 s.", "Our DFT code, HSE06 single point (11 atoms, 4×4×4 k-mesh): 53 s on 16 vCPUs (AMD EPYC).", "Our DFT code, r²SCAN DFPT Γ-point phonons, permittivity and Born charges with their ground state (11 atoms, 98 k-points, further k-points of its own for the field's response): 72 s on 16 vCPUs (AMD EPYC).", "pydefect, finite-size charge corrections, 17 runs: 2 to 7 s each on 4 vCPUs, summing to 48 s.", "Its runs, timed or not, include those on the perfect crystal, and the semilocal search for the defect's structures."]}}